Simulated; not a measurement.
{"formula": "C14H12N4PbS2", "space_group": "Pc", "property": "surface energy and band edges", "of": {"face": "(1 0 -1)", "terminations": ["S, with C at 0.59 Å beneath it as cut", "S, with C at 0.88 Å beneath it as cut"]}, "method": {"name": "r²SCAN+rVV10 on a slab", "program": "dft"}, "notes": ["The cut isn't flat, but goes round some atoms.", "The cut breaks no bond between nearest neighbours.", "The slab's two sides differ, so its energy and stress are their means, and any pair of numbers is in the order of the terminations.", "The slab is bare and stoichiometric. A learned potential (PET-OMat) chose its cut.", "The values leave out spin–orbit coupling.", "The remaining notes are on the crystal's structure and ground state.", "The gap in r²SCAN+rVV10 is typically 20 to 30% too narrow, by our tests."], "caution": "Some of these results are doubtful; see the notes after them.", "structure": {"cell": {"a": 11.221, "b": 5.608, "c": 14.122, "beta": 118.69}, "sites": [["Pb", "2a", 0.0051, 0.0929, 0.0067], ["C", "2a", 0.1537, 0.4352, 0.7065], ["C", "2a", 0.1479, 0.4552, 0.4426], ["C", "2a", 0.2519, 0.2956, 0.787], ["C", "2a", 0.313, 0.2977, 0.2152], ["C", "2a", 0.3873, 0.3678, 0.8361], ["C", "2a", 0.4176, 0.4244, 0.2974], ["C", "2a", 0.4933, 0.2362, 0.9318], ["C", "2a", 0.4833, 0.303, 0.0341], ["C", "2a", 0.5821, -0.0185, 0.1781], ["C", "2a", 0.5963, 0.195, 0.1337], ["C", "2a", 0.692, 0.1099, 0.7695], ["C", "2a", 0.7232, 0.3051, 0.1844], ["C", "2a", 0.8199, 0.4075, 0.5075], ["C", "2a", 0.828, 0.201, 0.2748], ["N", "2a", 0.0869, 0.3638, 0.9212], ["N", "2a", 0.1826, 0.3637, 0.1709], ["N", "2a", 0.8134, 0.0029, 0.8174], ["N", "2a", 0.8556, 0.4171, 0.9824], ["H", "2a", 0.0473, 0.3865, 0.6705], ["H", "2a", 0.2218, 0.1364, 0.8138], ["H", "2a", 0.3337, 0.1341, 0.1844], ["H", "2a", 0.3845, 0.2463, 0.0237], ["H", "2a", 0.4796, 0.0435, 0.9191], ["H", "2a", 0.5212, 0.3588, 0.3325], ["H", "2a", 0.4862, 0.1142, 0.6417], ["H", "2a", 0.4875, 0.4973, 0.0418], ["H", "2a", 0.5948, 0.2801, 0.9445], ["H", "2a", 0.6841, 0.2739, 0.8068], ["H", "2a", 0.7403, 0.4724, 0.1543], ["H", "2a", 0.9269, 0.2855, 0.3155], ["S", "2a", 0.2266, 0.2026, 0.4653], ["S", "2a", 0.7708, 0.1665, 0.5415]], "relaxed_in": "r²SCAN+rVV10", "starting_structure": "a measured one from the Crystallography Open Database", "slab": {"atoms": 132, "thickness_A": 21.1, "surface_cell": {"a": 5.61, "b": 13.16, "gamma": 90.0}}}, "values": {"mean_surface_energy_J_per_m2": null, "ionisation_energy_eV": null, "electron_affinity_eV": null}, "ground_state": {"method": "r²SCAN+rVV10", "program": "dft", "energy_above_hull_meV_per_atom": 222, "magnetic_order": "none"}, "notes_on_the_results": {"notes": ["As cut, the slab has an electric field inside, from a polar cut or from charge that passes between its sides, and it wasn't relaxed. Another termination of this face needn't have one. Such a field tilts a slab's levels, and makes its energy depend on its thickness. So its figures are unreliable, and none is given as a value.", "The remaining notes are on the crystal's structure and ground state.", "Its volume ends 6% smaller than in the measured structure from which it began. The calculation leaves out thermal and zero-point expansion."], "on_the_method": {"known_error": "None applies, since it gives no value."}}, "run_times": {"this_property": ["The learned potential PET-OMat, first guess at the structure, which DFT may not use (66 atoms): 35 s on 4 vCPUs (AMD EPYC).", "The learned potential PET-OMat, screening and relaxations of candidate slabs, 9 runs: from 8 s (at most 128 atoms) to 19 min (at most 200 atoms, 11 faces) on 16 vCPUs, summing to 48 min.", "r²SCAN+rVV10 single point, 13 runs: from 14 s (66 atoms, 28 k-points) to 2.1 min (330 atoms, 4 k-points, cell with vacuum) on 16 vCPUs (AMD EPYC), summing to 11 min.", "r²SCAN+rVV10 relaxation in a fixed cell, 2 runs (6 k-points, cell with vacuum): 76 s (132 atoms, 10 steps) and 3.6 min (198 atoms, 16 steps) on 16 vCPUs (AMD EPYC).", "r²SCAN+rVV10 single point with band energies, 3 runs: from 12 s (66 atoms, 12 k-points, bands at 1 k-point) to 2.3 min (198 atoms, 8 k-points, bands at 18 k-points, cell with vacuum) on 16 vCPUs (AMD EPYC), summing to 2.7 min.", "HSE06 single point (66 atoms, 8 k-points): 26 s on 32 vCPUs (AMD EPYC).", "HSE06 single point (132 atoms, 3 k-points, cell with vacuum): 1.9 min on 16 vCPUs (AMD EPYC).", "Together these used 19 vCPU-hours.", "These runs were for 5 cuts of its faces together."]}}